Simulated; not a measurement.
{"formula": "C2H9Ag2N2S3Sb", "space_group": "Pc", "property": "band gap under pressure", "method": {"name": "r²SCAN+rVV10, from cells of slightly less and more volume with the shape and atoms relaxed, at 0 K", "program": "dft", "known_error": "In our tests of r²SCAN on nine mostly stiff crystals without moments, the gap's dE/d ln V was on average 1.0 eV from the measured one and its dE/dP 7 meV per GPa, though a soft crystal's error per GPa can be many times that."}, "notes": ["Its molecules, chains or layers are only weakly bound to one another, so the modulus, and any slope per GPa, is rough.", "The slopes leave out spin–orbit coupling, which can change them.", "The remaining notes are on the crystal's structure and ground state.", "r²SCAN+rVV10 puts Cu's and Ag's filled d levels too high, so such a compound's gap is typically 0.6 to 1.1 eV too narrow, and can close."], "caution": "Some of these results are doubtful; see the notes after them.", "values": {"gap_slope_with_pressure_meV_per_GPa": -5.8, "gap_slope_with_log_volume_eV": 0.15, "least_direct_gap_slope_with_log_volume_eV": 1.32, "hydrostatic_bulk_modulus_GPa": 26.3}, "structure": {"cell": {"a": 6.103, "b": 11.89, "c": 7.395, "beta": 119.11}, "sites": [["Ag", "2a", 0, 0.1046, 0], ["Ag", "2a", 0.4094, 0.115, 0.91], ["Sb", "2a", 0.5943, 0.1062, 0.4942], ["C", "2a", 0.1471, 0.4829, 0.7966], ["C", "2a", 0.9059, 0.4496, 0.1853], ["N", "2a", 0.1093, 0.3721, 0.7015], ["N", "2a", 0.9395, 0.339, 0.2863], ["H", "2a", 0.0692, 0.2913, 0.2686], ["H", "2a", 0.2054, 0.478, 0.9621], ["H", "2a", 0.275, 0.3296, 0.7595], ["H", "2a", 0.2967, 0.4729, 0.2844], ["H", "2a", 0.7518, 0.4935, 0.191], ["H", "2a", 0.7739, 0.2944, 0.2274], ["H", "2a", 0.8529, 0.4362, 0.023], ["H", "2a", 0.9948, 0.3248, 0.7364], ["H", "2a", 1.0049, 0.3509, 0.4496], ["S", "2a", 0.0155, 0.1004, 0.5368], ["S", "2a", 0.3906, 0.2323, 0.1961], ["S", "2a", 0.6533, 0.2365, 0.7694]], "relaxed_in": "r²SCAN+rVV10", "starting_structure": "a measured one from the Crystallography Open Database"}, "ground_state": {"method": "r²SCAN+rVV10", "program": "dft", "energy_above_hull_meV_per_atom": 50, "band_gap_eV": 2.46, "band_gap_with_spin_orbit_eV": 2.43, "magnetic_order": "none"}, "notes_on_the_results": {"notes": ["With 2% less and more volume (steps of 0.02 in ln V), and the shape and atoms relaxed, the pressure changes by +0.56 and −0.50 GPa, which is a bulk modulus of 26.3 GPa. Each 1% of volume changes a by 0.41%, b by 0.19% and c by 0.42%, and the angles too.", "The r²SCAN+rVV10 gap changes by −2 meV when squeezed and by +4 meV when stretched, so dE/d ln V is 0.15 eV and dE/dP is −5.8 meV per GPa.", "The least direct gap changes by −26 meV when squeezed and by +27 meV when stretched, so its dE/d ln V is 1.32 eV and its dE/dP is −50.3 meV per GPa.", "A slope of under 1 eV in the volume is within the method's error, so even its sign is unsure."]}, "run_times": {"this_property": ["r²SCAN+rVV10 relaxation in a fixed cell, 7 runs (38 atoms, 90 k-points): from 31 s (1 step) to 94 s (7 steps) on 16 vCPUs, summing to 8.0 min.", "r²SCAN+rVV10 single point with band energies, 3 runs (38 atoms): from 16 s (24 k-points, bands at 33 k-points) to 20 s (20 k-points, bands at 41 k-points) on 16 vCPUs (AMD EPYC), summing to 53 s.", "Together these used 2.4 vCPU-hours."]}}